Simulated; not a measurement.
{"formula": "Hf4ZnPN2", "space_group": "P-6m2", "property": "Bader charges", "method": {"name": "r²SCAN, with Bader's analysis of the density", "program": "our DFT code", "known_error": "In our tests on over 100 crystals, our DFT code's and VASP's mean charges of an element differed by 0.01 e in the median, and by about 0.3 e at most, in perchlorates, where our DFT code's match a calculation with all the electrons."}, "notes": ["Sites are numbered by element in the order of the structure's list, and are given only where an element's atoms differ by 0.05 e or more.", "A Bader charge is not an oxidation state: in a salt it's usually smaller, and in an alloy it also counts how the atoms share the space.", "Our own script averages the atoms' charges, and gives any maximum of the density on a bond between two like atoms of a non-metal or metalloid to those atoms.", "Electrons between the atoms, as in an electride, count as an atom's unless the density has a maximum there.", "The values leave out spin–orbit coupling."], "values": {"mean_charges_e": {"Hf": 1.7, "Zn": -1.14, "P": -1.64, "N": -2.01}, "charges_of_unlike_sites_e": {"Hf1": 1.8, "Hf2": 1.61}, "mean_basin_volumes_Å3": {"Hf": 13.3, "Zn": 22.7, "P": 20.1, "N": 12.3}}, "structure": {"cell": {"a": 3.295, "c": 12.81}, "sites": [["Hf", "2g", 0, 0, 0.3621], ["Hf", "2h", "1/3", "2/3", 0.1705], ["Zn", "1a", 0, 0, 0], ["P", "1d", "1/3", "2/3", 0.5], ["N", "2i", "2/3", "1/3", 0.2634]], "relaxed_in": "r²SCAN", "starting_structure": "a calculated one from the Open Quantum Materials Database"}, "ground_state": {"method": "r²SCAN", "program": "our DFT code", "energy_above_hull_meV_per_atom": 124, "magnetic_order": "none"}, "run_times": {"this_property": ["Our DFT code, r²SCAN single point with Bader charges (8 atoms, 900 k-points): 47 s on 4 vCPUs (Intel Xeon)."]}}